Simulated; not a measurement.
{"formula": "Rb2Ce2TiSe6", "space_group": "C2/m", "property": "band gap", "method": {"name": "HSE06, without phonons or spin–orbit coupling", "program": "dft", "known_error": "We have no test on such magnets, and in our tests on 44 magnetic insulators of 3d metals HSE06 missed the measured gap by 0.7 eV on average."}, "notes": ["The least direct gap is taken within one spin.", "Coordinates of k are in the reciprocal axes of the conventional cell.", "The remaining notes are on the crystal's structure and ground state.", "r²SCAN leaves the 4f electron of trivalent Ce at the Fermi level, which can make an insulator a metal. A partly filled 4f shell has several states in r²SCAN, and a calculation can end in one that is up to 0.1 eV per atom above the lowest.", "r²SCAN+rVV10 can give a metal moments that are too large, or that the real one lacks, and can choose the wrong order."], "caution": "The crystal's structure or ground state is in some doubt; see the notes after the results.", "values": {"band_gap_eV": 1.96, "gap_type": "between opposite spins", "valence_top_at": "Γ", "conduction_bottom_at": "zone-boundary point k = (0, 1, 0)", "least_direct_gap_eV": 2.12, "least_direct_gap_at": "Γ"}, "structure": {"cell": {"a": 7.227, "b": 12.313, "c": 8.373, "beta": 107.54}, "sites": [["Rb", "4g", 0, 0.1751, 0], ["Ce", "4h", 0, 0.3333, 0.5], ["Ti", "2c", 0, 0, 0.5], ["Se", "4i", 0.2282, 0, 0.3099], ["Se", "8j", 0.218, 0.149, 0.6922]], "relaxed_in": "r²SCAN+rVV10", "starting_structure": "a calculated one from the Alexandria database"}, "ground_state": {"method": "r²SCAN+rVV10", "program": "dft", "energy_above_hull_meV_per_atom": 80, "band_gap_eV": 0.0, "magnetic_order": "ferromagnetic", "kind_of_order_is_decided_in_this_method": false}, "notes_on_the_results": {"notes": ["The valence top is in the minority spin, and the conduction bottom in the other.", "The structure was relaxed as a metal's, since r²SCAN+rVV10 leaves it no gap.", "The remaining notes are on the crystal's structure and ground state.", "The magnetic order is undecided, since the lowest states are too close to rank with confidence."]}, "run_times": {"this_property": ["HSE06 single point with band energies (11 atoms, 48 k-points, bands at 3 k-points, spin-polarised): 29 min on 16 vCPUs (Intel Xeon)."]}}